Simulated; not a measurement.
{"formula": "Ni2GeP", "space_group": "Pbcm", "property": "plasma frequency and Fermi velocity", "method": {"name": "r²SCAN", "program": "The DFT code and BoltzTraP2 26.3.1", "known_error": "In our tests on 28 metals, its plasma frequencies missed the measured ones by 13% in the median and were mostly too high, most of all in the magnets Fe and FeSn, at 1.7 and 2.6 times the measured."}, "notes": ["BoltzTraP2 interpolated the bands from 7961 irreducible k-points. The sums over the Fermi surface are at 300 K, without spin–orbit coupling. The plasma frequency is Drude's, unscreened. All electrons are taken to have one mean free path λ, which isn't calculated. Correlations that make electrons heavier are left out."], "structure": {"cell": {"a": 6.982, "b": 6.023, "c": 4.932}, "sites": [["Ni", "4c", 0.1054, 0.25, 0], ["Ni", "4c", 0.6497, 0.25, 0], ["Ge", "4d", 0.3808, 0.0937, 0.25], ["P", "4d", 0.1261, 0.5735, 0.25]], "relaxed_in": "r²SCAN", "starting_structure": "a calculated one from the Materials Project"}, "values": {"plasma_frequency_eV": 5.45, "rms_fermi_velocity_1e5_m_per_s": 5.75, "resistivity_times_mean_free_path_1e-16_ohm_m2": 10.5, "lowest_plasma_frequency_eV": 5.03, "highest_plasma_frequency_eV": 5.9, "resistivity_times_mean_free_path_along_best_axis_1e-16_ohm_m2": 9.52, "resistivity_times_mean_free_path_along_worst_axis_1e-16_ohm_m2": 12.7}, "ground_state": {"method": "r²SCAN", "program": "dft", "energy_above_hull_meV_per_atom": 30, "magnetic_order": "none"}, "notes_on_the_results": {"notes": ["The plasma frequency is 5.90 eV along b, 5.39 along c and 5.03 along a, with a root mean square of 5.45. On their own k-mesh, these sums have 0.45 states per eV and atom at the Fermi level.", "The resistivity times λ is 9.52 × 10⁻¹⁶ Ω m² along b, 9.86 along c and 12.7 along a, with a harmonic mean of 10.5.", "The remaining notes are on the crystal's structure and ground state.", "The crystal's relaxation began in space group Pbca with 32 atoms in the primitive cell, and ended within 0.03 Å of the higher symmetry of space group Pbcm.", "Another structure of this formula, one from Alexandria in space group Pbca, lies 22 meV per atom below the crystal."]}, "run_times": {"this_property": ["r²SCAN single point with band energies, 24 runs (16 atoms, 240 k-points): from 12 s (bands at 72 k-points) to 54 s (bands at 796 k-points) on 16 vCPUs (AMD EPYC), summing to 15 min.", "BoltzTraP2, band interpolation and Boltzmann transport, 5 runs (16 atoms, 10 bands): from 7 s (72 irreducible k-points) to 69 s (2,970 irreducible k-points) on 4 vCPUs (AMD EPYC), summing to 1.8 min.", "BoltzTraP2, band interpolation and Boltzmann transport (16 atoms, 10 bands, 7,961 irreducible k-points): 4.2 min on 32 vCPUs (AMD EPYC).", "Together these used 6.3 vCPU-hours."]}}